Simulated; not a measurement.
{"formula": "Ra2ScAmO6", "space_group": "Fm-3m", "property": "effective masses", "method": {"name": "r²SCAN without spin–orbit coupling or phonons, as the bare bands' conductivity masses, averaged over each edge's carriers at 300 K", "program": "The DFT code and BoltzTraP2 26.3.1"}, "notes": ["The distance to the next band is the least at one k-point, among the states within 0.1 eV of the edge.", "The masses are averaged over magnetic domains.", "The moments are held in their order, which a real crystal may have lost at 300 K. Another order, even of nearly the same energy, can halve or double a heavy mass.", "In reality an actinide's 5f bands are much changed by spin–orbit coupling and by correlation, which are left out, so the figures for any edge that is made of them are only a rough guide.", "The remaining notes are on the crystal's structure and ground state.", "Nearly all the compounds of Am and Ra from which the hull is built are copies of like elements' compounds, so a missing competing phase is likelier than usual.", "A partly filled 5f shell has several states in r²SCAN, and a calculation can end in one that is up to 0.1 eV per atom above the lowest, with another gap and another ranking of the magnetic orders. In our tests against measurement, r²SCAN bound trivalent americium too weakly, by about 0.8 eV for each Am atom, and tetravalent by 0.4. So it can make americium divalent where it really isn't.", "r²SCAN puts the filled 5f levels of americium too high and the empty ones too low, so the real gap may be much wider than r²SCAN's, as it was by 1.5 to 2 eV in our tests of three dioxides.", "With spin–orbit coupling a gap in r²SCAN is usually too narrow, so it needn't be nearer the real one than the gap without.", "r²SCAN can choose the wrong magnetic order, or give one to a crystal that really has none."], "caution": "Some of these results are doubtful; see the notes after them.", "structure": {"cell": {"a": 8.539}, "sites": [["Ra", "8c", 0.25, 0.25, 0.25], ["Sc", "4a", 0, 0, 0], ["Am", "4b", 0.5, 0.5, 0.5], ["O", "24e", 0.2495, 0, 0]], "relaxed_in": "r²SCAN", "starting_structure": "a guess, made by putting other elements into another crystal's structure, with its cell estimated from like compounds, by learned potentials and a fit to DFT's volumes"}, "values": {"electron_mass_mₑ": 12, "electron_density_of_states_mass_mₑ": 15, "effective_density_of_conduction_states_at_300_K_per_cm3": 1.5e+21, "distance_to_the_next_conduction_band_of_its_spin_eV": 0.01, "hole_mass_mₑ": 4.0, "hole_density_of_states_mass_mₑ": 6.1, "effective_density_of_valence_states_at_300_K_per_cm3": 3.8e+20, "distance_to_the_next_valence_band_of_its_spin_eV": 0.1}, "ground_state": {"method": "r²SCAN", "program": "dft", "energy_above_hull_meV_per_atom": 0, "magnetic_order": "antiferromagnetic"}, "notes_on_the_results": {"notes": ["The gap of these bands, 1.44 eV, is well under HSE06's, 2.89, so their edges may be other states than the real ones, or have other shapes.", "The magnetic cell is twice as large as the crystal's primitive cell. That folds the bands, so the next band can be the same one, brought from another wavevector.", "The remaining notes are on the crystal's structure and ground state.", "The ground state's moments on americium are the spins alone, without the orbital moments that spin–orbit coupling brings. The real moments on americium, and their order, may be quite different, or they may vanish."], "on_the_method": {"known_error": "We have no test on magnets or on bands as narrow as its electrons' and holes', whose masses depend strongly on the functional, and whose real carriers often hop as small polarons."}}, "run_times": {"this_property": ["r²SCAN single point with band energies, 4 runs (20 atoms, 108 k-points, spin-polarised): from 29 s (bands at 28 k-points) to 2.1 min (bands at 320 k-points) on 16 vCPUs, summing to 5.3 min.", "BoltzTraP2, band interpolation and Boltzmann transport (20 atoms, 14 bands, 167 irreducible k-points): 6 s on 4 vCPUs (AMD EPYC).", "Together these used 85 vCPU-minutes."]}}